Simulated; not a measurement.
{"formula": "Ba2Cd(HPO4)2(H2PO4)2", "space_group": "P2_1/c", "property": "elastic stiffness", "method": {"name": "r²SCAN, from the stresses under strains of about 1% with the atoms relaxed, at 0 K", "program": "dft", "known_error": "In our tests of r²SCAN on semiconductors and insulators without moments, the bulk modulus was typically 6% from the measured one (167 crystals), and the shear modulus 4%, mostly too high (57)."}, "notes": ["The constants are the independent ones, in Voigt's notation, with x along a and y in the plane of a and b.", "The first three moduli are a polycrystal's, as Hill's means of Reuss's and Voigt's bounds, and they give the sound speeds and the Debye temperature. The hydrostatic bulk modulus is a single crystal's, in the limit of zero pressure. The minimum conductivity is Cahill's estimate of what vibrations alone would carry in the same solid fully disordered, at high temperature, and isn't the crystal's.", "An elastically stable crystal can still have unstable vibrations.", "The remaining notes are on the crystal's structure and ground state.", "The gap in r²SCAN is typically 20 to 30% too narrow, by our tests."], "values": {"bulk_modulus_GPa": 60.0, "shear_modulus_GPa": 25.2, "young_modulus_GPa": 66.2, "poisson_ratio": 0.32, "elastically_stable": true, "elastic_constants_GPa": {"C11": 99.9, "C12": 41.2, "C13": 55.8, "C22": 64.8, "C23": 49.9, "C33": 110, "C44": 29.5, "C55": 28.1, "C66": 30.8, "C15": -5.0, "C25": -4.9, "C35": 1.5, "C46": -3.5}, "density_g_per_cm3": 3.82, "hydrostatic_bulk_modulus_GPa": 56.7, "bulk_modulus_bounds_GPa": [56.7, 63.2], "shear_modulus_bounds_GPa": [24.1, 26.2], "universal_anisotropy_index": 0.56, "bulk_over_shear_modulus": 2.38, "young_moduli_along_x_y_z_GPa": [65.2, 38.0, 63.0], "linear_compressibilities_along_x_y_z_per_TPa": [4.53, 11.6, 1.48], "longitudinal_sound_speed_km_per_s": 4.95, "transverse_sound_speed_km_per_s": 2.57, "mean_sound_speed_km_per_s": 2.87, "debye_temperature_K": 378, "minimum_lattice_thermal_conductivity_W_per_m_K": 1.1}, "structure": {"cell": {"a": 5.448, "b": 10.17, "c": 12.327, "beta": 100.22}, "sites": [["Ba", "4e", 0.1375, 0.154, 0.3227], ["Cd", "2a", 0, 0, 0], ["H", "4e", 0.2965, 0.5355, 0.066], ["H", "4e", 0.3807, 0.6748, 0.7563], ["H", "4e", 0.4321, 0.1814, 0.0608], ["P", "4e", 0.2372, 0.6971, 0.9472], ["P", "4e", 0.4148, 0.0093, 0.8013], ["O", "4e", 0.0737, 0.7247, 0.5106], ["O", "4e", 0.1614, 0.6967, 0.8233], ["O", "4e", 0.1758, 0.011, 0.8483], ["O", "4e", 0.2405, 0.5482, 0.9835], ["O", "4e", 0.3617, 0.0563, 0.1245], ["O", "4e", 0.3764, 0.5583, 0.1887], ["O", "4e", 0.4784, 0.1596, 0.785], ["O", "4e", 0.4798, 0.239, 0.5196]], "relaxed_in": "r²SCAN", "starting_structure": "a measured one from the Crystallography Open Database"}, "ground_state": {"method": "r²SCAN", "program": "dft", "energy_above_hull_meV_per_atom": 0, "magnetic_order": "none"}, "run_times": {"this_property": ["r²SCAN relaxation in a fixed cell for the elastic constants, 9 runs (58 atoms, 36 k-points): from 35 s (5 steps) to 85 s (9 steps) on 16 vCPUs (AMD EPYC), summing to 9.2 min."]}}